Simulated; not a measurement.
{"formula": "Mg2GaO2(BO3)", "space_group": "Pbam", "property": "large polarons", "method": {"name": "r²SCAN, by Fröhlich's model and Feynman's solution of it, from the band masses, the Born charges and the vibrations at Γ", "program": "dft", "known_error": "In our tests on six simple semiconductors and halides, the electrons' coupling lay within 20% of the value that follows from measurements in five (listed by Devreese, arXiv:cond-mat/0004497) and was half of it in CuCl (whose measured phonon we took from memory), and holes, edges of d or f bands and compounds of Pb, Bi or Po weren't tested."}, "notes": ["Masses are in electron masses, at the polar phonons' energy from each band edge, and α is the Fröhlich coupling. The model leaves out short-range forces, which can trap a carrier whatever its α.", "Here k is in the reciprocal vectors of the cell that is given.", "The remaining notes are on the crystal's structure and ground state.", "The gap in r²SCAN is typically 20 to 30% too narrow, by our tests."], "caution": "Some of these results are doubtful; see the notes after them.", "values": {"electron_frohlich_coupling": 1.75, "electron_polaron_binding_meV": 148, "electron_polaron_mass_m_e": 0.56, "hole_frohlich_coupling": null, "hole_polaron_binding_meV": null, "hole_polaron_mass_m_e": null, "mean_longitudinal_polar_phonon_meV": 83}, "structure": {"cell": {"a": 9.226, "b": 12.252, "c": 2.969}, "sites": [["Mg", "2a", 0, 0, 0], ["Mg", "2d", 0, 0.5, 0.5], ["Mg", "4g", 0.0012, 0.2812, 0], ["Ga", "4h", 0.2392, 0.1159, 0.5], ["B", "4h", 0.2278, 0.8601, 0.5], ["O", "4g", 0.1104, 0.1431, 0], ["O", "4g", 0.1199, 0.577, 0], ["O", "4h", 0.1238, 0.358, 0.5], ["O", "4h", 0.1502, 0.9568, 0.5], ["O", "4h", 0.1515, 0.7622, 0.5]], "relaxed_in": "r²SCAN", "starting_structure": "a guess, made by putting other elements into another crystal's structure, and relaxing or resizing it with learned potentials"}, "ground_state": {"method": "r²SCAN", "program": "dft", "energy_above_hull_meV_per_atom": 0, "magnetic_order": "none"}, "notes_on_the_results": {"notes": ["ε∞ is 3.12 and ε₀ is 9.05, and 1/ε∞ − 1/ε₀, as a mean over directions, is 0.210. The longitudinal polar modes that screen most lie between 54 and 168 meV. One mean stands for them only roughly.", "Electrons, at Γ: the conductivity mass is 0.40, and α uses ⟨√m⟩² = 0.40. Summed over the polar modes, α is 1.75, and with a mean phonon of 83 meV the length √(ħ/2mω) is 10.7 Å. The polaron is bound by 148 meV, and its mass is 0.56.", "Holes, at the zone-boundary point k = (0, 0, 0.5): the conductivity mass is 4.5, and α uses ⟨√m⟩² = 5.7. Summed over the polar modes, α is 6.60, and with a mean phonon of 82 meV the length √(ħ/2mω) is 2.9 Å. The polaron is bound by 619 meV, and its mass is 93. With the band's anisotropy, the coupling is taken to add to the polaron's mass as α = 7.44 would in a round band. By direction and band, the masses run from about 2.8 to 11 or more, so one mass stands for them only roughly. The polaron's binding and mass are unsure, since so strongly coupled a carrier may well trap itself and hop, which a large polaron's model doesn't describe. None of these numbers for the holes counts as a value, since in r²SCAN another valley at Γ, or a flat stretch of the band, lies within 0.05 eV of their edge, and the model leaves that out."]}, "run_times": {"this_property": ["r²SCAN DFPT Γ-point phonons, permittivity and Born charges with their ground state (36 atoms, 28 k-points, further k-points of its own for the field's response): 2.3 min on 16 vCPUs (Intel Xeon).", "r²SCAN single point with band energies, 2 runs (36 atoms, 28 k-points, bands at 56 k-points): 18 to 21 s each on 16 vCPUs (Intel Xeon).", "r²SCAN single point with band energies, 3 runs (36 atoms, 28 k-points): from 22 s (bands at 6 k-points) to 36 s (bands at 10 k-points) on 4 vCPUs (Intel Xeon), summing to 84 s.", "Together these used 53 vCPU-minutes."]}}